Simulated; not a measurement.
{"formula": "KPbYBr6", "space_group": "P-31c", "property": "refractive index and optical absorption", "method": {"name": "r²SCAN+rVV10 by independent particles, moved to HSE06's gap, without excitons, local fields, phonons or spin–orbit coupling", "program": "dft", "known_error": "In our tests on 54 crystals with direct gaps over 1.2 eV, it missed the refractive index measured below the gap by 3% on average, while Abbe numbers were about a quarter too high, and absorption near the edge was often only half the measured."}, "notes": ["The onsets share the error of HSE06's gap. In our tests on ten halides of Tl or Pb, HSE06 without spin–orbit coupling missed the measured gap by 0.3 eV on average, either way.", "In our tests on five halides of Tl or Pb, HSE06's gap with the coupling was 0.4 to 1.0 eV narrower than the measured one.", "Coordinates of k are in the reciprocal axes of the conventional cell.", "The remaining notes are on the crystal's structure and ground state.", "The gap of a halide in r²SCAN+rVV10 is typically 25 to 35% too narrow, by our tests.", "With spin–orbit coupling a gap in r²SCAN+rVV10 is usually too narrow, so it needn't be nearer the real one than the gap without."], "caution": "Some of these results are doubtful; see the notes after them.", "structure": {"cell": {"a": 7.538, "c": 13.392}, "sites": [["K", "2b", 0, 0, 0], ["Pb", "2c", "1/3", "2/3", 0.25], ["Y", "2d", "2/3", "1/3", 0.25], ["Br", "12i", 0.0224, 0.3745, 0.6285]], "relaxed_in": "r²SCAN+rVV10", "starting_structure": "a calculated one from the Alexandria database"}, "values": {"refractive_index_at_long_wavelengths": 1.88, "electronic_permittivity": 3.52, "refractive_index_at_589_nm": 1.93, "refractive_index_at_589_nm_by_polarisation": {"across c": 1.95, "along c": 1.89}, "birefringence_at_long_wavelengths": 0.049, "birefringence_at_589_nm": 0.058, "abbe_number": 22, "onset_of_direct_absorption_at_1_per_μm_eV": 5.13, "onset_above_band_gap_eV": 0.14, "onset_of_direct_absorption_at_10_per_μm_eV": 5.13, "direct_absorption_at_589_nm_per_μm": 0, "efficiency_of_an_ideal_solar_cell_0.5_μm_thick_by_direct_absorption_percent": 0.0}, "ground_state": {"method": "r²SCAN+rVV10", "program": "dft", "energy_above_hull_meV_per_atom": 25, "magnetic_order": "none"}, "notes_on_the_results": {"notes": ["Every transition is moved up by 0.59 eV, which makes the least direct gap 5.13 eV, as in HSE06. The band gap in HSE06 is 4.99 eV, and without phonons nothing is absorbed between the two.", "The transition across r²SCAN+rVV10's least direct gap, at a point near k = (0.25, 0.14, 0.13), is allowed: its Kane energy 2|p|²/m is 1.81 eV, as a mean over polarisations (2.7 across c and 0.10 along c). That is summed over the 2 transitions within about 0.03 eV of the lowest. Another strong transition lies only 0.12 eV higher, and isn't counted.", "Up to 12 eV, the mean ε₂, smoothed by 0.1 eV, has peaks of 6.6 at 5.3 eV, 6.7 at 6.4 eV and 3.3 at 8.1 eV.", "Spin–orbit coupling, which is left out, narrows the least direct gap by 0.95 eV, and may move the onsets by as much."]}, "run_times": {"this_property": ["HSE06 single point with band energies (18 atoms, 12 k-points, bands at 5 k-points): 30 s on 16 vCPUs (AMD EPYC).", "r²SCAN+rVV10 single point with independent-particle optics (18 atoms, 48 k-points, 198 bands, k·p interpolation between the k-points): 2.2 min on 4 vCPUs (Intel Xeon).", "r²SCAN+rVV10 single point with independent-particle optics (18 atoms, 48 k-points, 1 k-point for the optics, 69 empty bands): 65 s on 4 vCPUs (Intel Xeon).", "Together these used 21 vCPU-minutes."]}}